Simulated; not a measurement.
{"formula": "CaInPuBr6", "space_group": "P-31c", "property": "band gap", "method": {"name": "HSE06, without phonons or spin–orbit coupling", "program": "dft", "known_error": "We have no test on such magnets, and in our tests on four magnetic dioxides of actinides HSE06 missed the measured gap by 0.3 eV on average."}, "notes": ["The least direct gap is taken within one spin.", "Spin–orbit coupling, which is left out, splits a partly filled f shell, and may change this gap markedly.", "The remaining notes are on the crystal's structure and ground state.", "A partly filled 5f shell has several states in r²SCAN, and a calculation can end in one that is up to 0.1 eV per atom above the lowest, with another gap and another ranking of the magnetic orders.", "r²SCAN puts the filled 5f levels of plutonium too high and the empty ones too low, so the real gap may be much wider than r²SCAN's, as it was by 1.5 to 2 eV in our tests of three dioxides.", "r²SCAN+rVV10 can choose the wrong magnetic order, or give one to a crystal that really has none."], "caution": "The crystal's structure or ground state is in some doubt; see the notes after the results.", "values": {"band_gap_eV": 2.63, "gap_type": "indirect", "valence_top_at": "Γ", "conduction_bottom_at": "M", "least_direct_gap_eV": 2.69, "least_direct_gap_at": "Γ", "band_gap_with_spin_orbit_eV": null}, "structure": {"cell": {"a": 7.464, "c": 13.49}, "sites": [["Ca", "2c", "1/3", "2/3", 0.25], ["In", "2b", 0, 0, 0], ["Pu", "2d", "2/3", "1/3", 0.25], ["Br", "12i", 0.0006, 0.367, 0.629]], "relaxed_in": "r²SCAN+rVV10", "starting_structure": "a calculated one from the Alexandria database"}, "ground_state": {"method": "r²SCAN+rVV10", "program": "dft", "energy_above_hull_meV_per_atom": 37, "band_gap_eV": 1.06, "band_gap_with_spin_orbit_eV": 0.9, "magnetic_order": "ferromagnetic", "kind_of_order_is_decided_in_this_method": false}, "notes_on_the_results": {"notes": ["Both edges belong to the majority spin.", "HSE06 with spin–orbit coupling isn't set up here for magnets. The change that the coupling makes in r²SCAN+rVV10 would leave a gap of 2.47 eV, but what it does to this partly filled shell there needn't hold in HSE06.", "The remaining notes are on the crystal's structure and ground state.", "The ground state's moments on plutonium are the spins alone, without the orbital moments that spin–orbit coupling brings. The real moments on plutonium, and their order, may be quite different, or they may vanish.", "The magnetic order is undecided, since the lowest states are too close to rank with confidence.", "A distortion to a lower symmetry strains the crystal by up to 0.4% and shifts atoms by up to 0.02 Å, which is averaged out in the structure that is given."]}, "run_times": {"this_property": ["HSE06 single point with band energies, 2 runs (18 atoms, 12 k-points, bands at 5 k-points, spin-polarised): 8.0 to 19 min each on 32 vCPUs (Intel Xeon).", "PBEsol+U single point, 2 runs (18 atoms, 4 k-points, spin-polarised): 31 to 39 s each on 4 vCPUs (Intel Xeon).", "PBEsol+U search for the lowest filling of the orbitals (18 atoms, 4 k-points, spin-polarised, light settings): 4.5 min on 4 vCPUs (Intel Xeon).", "Together these used 15 vCPU-hours."]}}